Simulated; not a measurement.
{"formula": "AgCd2AlTe4", "space_group": "I-42m", "property": "point defect", "of": {"defect": "In on Cd's site"}, "method": {"name": "DD-RSH-CAM supercell at one k-point, with the atoms held where r²SCAN+rVV10 left them after a search in PBEsol, and corrected for its size", "program": "VASP 6.6.1, with our DFT code for the band gap and the permittivities, and pydefect 0.10.1 for the correction", "known_error": "Seventeen donors' levels were 0.19 eV from measured ones on average, but the six deeper than 0.1 eV were 0.4 off and the worst 1.7."}, "notes": ["Charges from +1 to −1 were calculated, in a supercell of 48 atoms whose images lie 11.9 Å apart. There, at one mean-value k-point, away from Γ, VASP relaxed eight defect structures with PBEsol, and then, with r²SCAN+rVV10, the best at each charge that the defect held. A relaxation stops, often at its first step in the second functional, once it is predicted to gain under 4 meV more in the first or 8 meV in the second, and that gain is counted. One that runs out of steps may have up to 50 meV left. The size correction (after Kumagai and Oba) uses a static permittivity of 9.9 to 10.2 by axis.", "VASP then ran DD-RSH-CAM on four of the defect's structures and on the perfect cell, with the atoms held. Those are the states that were stable in r²SCAN or might become so, and the hybrid hasn't tested any other charge. The valence-band top is the perfect cell's highest level, moved by r²SCAN's step from its k-point to the true top, and the gap of 2.2 eV is DD-RSH-CAM's by our DFT code. These values leave out spin–orbit coupling, which narrows the ground state's gap by 0.20 eV. DD-RSH-CAM's share of exact exchange falls from 100% at short range to 13% at long range, which is the inverse of the crystal's electronic permittivity, and is half way between at 0.4 Å.", "The remaining notes are on the crystal's structure and ground state.", "r²SCAN+rVV10 puts Cu's and Ag's filled d levels too high, so such a compound's gap is typically 0.6 to 1.1 eV too narrow, and can close.", "With spin–orbit coupling a gap in r²SCAN+rVV10 is usually too narrow, so it needn't be nearer the real one than the gap without."], "caution": "Some of these results are doubtful; see the notes after them.", "values": {"host_band_gap_eV": 2.23, "stable_charges": [1, -1], "further_charges_may_be_stable": true, "transition_levels": [{"charges": "+1/-1", "above_valence_band_eV": 1.91, "below_conduction_band_eV": 0.31}]}, "structure": {"cell": {"a": 6.43, "c": 12.526}, "sites": [["Ag", "2a", 0, 0, 0], ["Cd", "4d", 0, 0.5, 0.25], ["Al", "2b", 0, 0, 0.5], ["Te", "8i", 0.2391, 0.2391, 0.3825]], "relaxed_in": "r²SCAN+rVV10", "starting_structure": "a calculated one, made by putting other elements into a structure from the Materials Project or the Crystallography Open Database and relaxing it with the learned potential PET-OMat"}, "ground_state": {"method": "r²SCAN+rVV10", "program": "our DFT code", "energy_above_hull_meV_per_atom": 1, "magnetic_order": "none"}, "notes_on_the_results": {"notes": ["As the Fermi level rises through the gap, the defect's charge goes from +1 to −1. (+1/−1) lies 1.91 eV above the valence-band top and 0.31 eV below the conduction-band bottom. It takes more than one electron at once, but there the charge 0 lies 0.07 eV higher, so near that a negative U isn't shown.", "Counting from the valence-band top, the study from r²SCAN+rVV10's energies, in HSE06's gap of 1.8 eV, has (+1/0) at 1.54 eV; (0/−1) unsettled at 1.65 eV. That puts (+1/0) 0.28 eV below HSE06's conduction-band bottom. That study's energy at a charge of 0 isn't plain r²SCAN's, whose self-interaction tends to spread a carrier. The trapped electron's energy is taken from its orbital, as calculated in the same structure without that carrier. Not all of that study's levels are settled.", "At a charge of +1, it has 4 Te at 2.81 Å, where Cd had 4 Te at 2.82 Å. At a charge of −1, it has 1 Ag at 2.96 Å, 3 Te at 3.00 to 3.03 Å, 1 Cd at 3.20 Å and 1 Al at 3.28 Å, where Cd had 4 Te at 2.82 Å (of which 1 Te is now 4.39 Å away), and lies 2.0 Å off the site.", "At a charge of −1 it has moved so far that it is really an interstitial beside a vacancy. Only the nearest neighbours are listed, so longer bonds may be left out."]}, "run_times": {"this_property": ["Our DFT code, r²SCAN DFPT permittivity and Born charges with their ground state (8 atoms, 5×5×5 k-mesh, further k-points of its own for the field's response): 2.3 min on 4 vCPUs (Intel Xeon 6975P-C).", "Our DFT code, RPA@r²SCAN dielectric matrix at one q-point with its ground state (8 atoms, 4 k-points, 1,080 empty bands, 150 eV screening cutoff): 22 s on 16 vCPUs (AMD EPYC).", "Our DFT code, DD-RSH-CAM single point (8 atoms, 75 k-points): 68 s on 16 vCPUs (Intel Xeon).", "Our DFT code, DD-RSH-CAM's screened stand-in single point with band energies (8 atoms, 75 k-points, bands at 1 k-point): 83 s on 16 vCPUs (AMD EPYC).", "Our DFT code, r²SCAN single point, 2 runs (8 atoms): 5 s (32 k-points) and 8 s (147 k-points) on 4 vCPUs.", "Our DFT code, r²SCAN single point with band energies, 3 runs (8 atoms): from 6 s (32 k-points, bands at 3 k-points) to 9 s (75 k-points, bands at 4 k-points) on 4 vCPUs, summing to 24 s.", "Our DFT code, HSE06 single point with band energies (8 atoms, 75 k-points, bands at 1 k-point): 62 s on 16 vCPUs (AMD EPYC).", "Our DFT code, r²SCAN DFPT Γ-point phonons, permittivity and Born charges with their ground state (8 atoms, 5×5×5 k-mesh, further k-points of its own for the field's response): 63 s on 16 vCPUs (AMD EPYC).", "pydefect, finite-size charge corrections, 14 runs: 2 to 3 s each on 4 vCPUs, summing to 35 s.", "Its runs, timed or not, include those on the perfect crystal, and the semilocal search for the defect's structures."]}}